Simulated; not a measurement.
{"formula": "PtCu2Au", "space_group": "Cmmm", "property": "electric field gradients and quadrupole couplings", "method": {"name": "r²SCAN", "program": "dft", "known_error": "These runs use's own PAW data, which differ from the ground state's."}, "notes": ["The gradients are for atoms at rest. Vzz is the tensor's principal value of largest size. A coupling is the size of eQVzz/h, for the isotope's tabulated quadrupole moment Q (Stone, IAEA, INDC(NDS)-0833, 2021).", "Spin–orbit coupling is left out, which can move the gradients at and beside Pt and Au. In our tests it moved some heavy elements' by next to nothing, and Bi's in Bi₂Se₃ by over half.", "We haven't compared a gradient at Pt with measurement, so the known error doesn't cover it."], "caution": "Some of these results are doubtful; see the notes after them.", "values": {"sites": {"Pt": {"Vzz_1e21_V_per_m2": 10.0, "asymmetry": 0.63}, "Cu": {"Vzz_1e21_V_per_m2": -1.21, "asymmetry": 0.36, "isotope": "63Cu", "quadrupole_coupling_size_MHz": 6.43, "highest_NQR_line_MHz": 3.28}, "Au": {"Vzz_1e21_V_per_m2": 11.0, "asymmetry": 0.98, "isotope": "197Au", "quadrupole_coupling_size_MHz": 146, "highest_NQR_line_MHz": 84.0}}}, "structure": {"cell": {"a": 5.617, "b": 7.006, "c": 2.832}, "sites": [["Pt", "2a", 0, 0, 0], ["Cu", "4f", 0.25, 0.25, 0.5], ["Au", "2b", 0.5, 0, 0]], "relaxed_in": "r²SCAN", "starting_structure": "a calculated one from the Alexandria database"}, "ground_state": {"method": "r²SCAN", "program": "dft", "energy_above_hull_meV_per_atom": 0, "magnetic_order": "none"}, "notes_on_the_results": {"notes": ["By Löwdin's projections in the DFT code, Au's d orbitals hold 9.75 electrons, and dxy + dx²−y² − (dxz + dyz)/2 − dz² is −0.02, with z along the axis of Vzz. These counts move charge from anions to cations, so they compare only between sites with like neighbours, and to about 0.03 electron. A positive imbalance makes Vzz more positive, but uneven p orbitals, which aren't counted, often outweigh it.", "The gradient at Pt is what is left of large parts that cancel.", "The gradient at Au is less sure than the known error says. Those of linear gold(I) were 11 to 38% too small, and those of square-planar gold(III) up to 1.9 mm/s off, most of all where the measured one is near zero.", "At Pt and Cu, a coarser mesh of k-points may change the gradient by up to a quarter, or by 0.04 × 10²¹ V/m² where it is small.", "Where the asymmetry is near 1, Vzz's sign and axis say little.", "The remaining notes are on the crystal's structure and ground state.", "Learned potentials relaxed some other structures of this formula and put them higher, and DFT didn't calculate them, so one may still be lower."]}, "run_times": {"this_property": ["r²SCAN single point with electric field gradients (4 atoms, 18,400 k-points): 1.7 min on 16 vCPUs (Intel Xeon).", "r²SCAN single point with electric field gradients on a coarser k-mesh as a check (4 atoms, 7,128 k-points): 77 s on 4 vCPUs (Intel Xeon).", "r²SCAN single point (4 atoms, 3,744 k-points): 39 s on 4 vCPUs (AMD EPYC).", "Together these used 35 vCPU-minutes."]}}